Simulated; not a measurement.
{"material": "amorphous Ge₁₇Se₈₃", "family": "selector and phase-change alloys", "design": {"base": "Se", "second": "Ge", "second_percent": 17, "third": null, "third_percent": 0, "fourth": null, "fourth_percent": 0}, "nominal_atomic_percent": {"Ge": 17.0, "Se": 83.0}, "method": "One cell of this glass, which learned potentials quenched from the melt and DFT then relaxed. One cell's values scatter about the glass's. The melts were cooled under a load, which was chosen to bring six trial glasses near their measured densities. So fast a quench leaves more disorder than a real glass has, and the composition may really crystallise or unmix. VASP then calculated the cells in r²SCAN+rVV10 at one k-point, without spin. A cell counts as relaxed if no force is over 0.15 eV/Å. A learned potential proposes how the ions follow a strain or a field, and directions in which it slides are pinned. That can leave one cell's modulus a fifth too high. The moduli are Voigt's averages, an upper bound. Neighbours are counted within 0.4 Å of the sum of their covalent radii but not across four-membered rings, and their means are over the atoms. The mean bond length averages each kind of bond's median. The formation energy is from the elements' crystals and molecules, whose runs had their own cutoff and k-meshes, with no correction. The electrons' responses are plain r²SCAN's. The spectrum is of independent electrons on a finer mesh, with the empty bands raised by HSE06's shift. Tauc's line is fitted where α is 100,000 to 400,000 per cm. The index is at 1550 nm, from that spectrum alone. The index leaves out the defects' absorption, below the Tauc gap or under 0.25 eV in r²SCAN. A nearly gapless cell's index can be a fifth from the others'.", "check_against_measurements": {"summary": "Against measurements on chalcogenide films and glasses, this method's mean error, and its root-mean-square error in a change, were: density 3% low and 4% (32 cases, and 1 with no value); Young's modulus 14% low and 20% (32 cases); index 7% high and 11% (18 cases); dielectric constant κ 4% high and 24% (8 cases, and 2 with no value); Tauc gap 22% low and 29% (27 cases). Over amorphous materials of all sorts, they were 1% high and 2% for 50 bond lengths, and 1% high and 13% for 53 coordination numbers. Between like materials the Tauc gap did no better than predicting no change. There were too few cases to judge dielectric constant κ. No formation energy or thermal conductivity was compared.", "properties": {"density": {"bar": "met", "least_change_taken_as_resolved": "10%"}, "Young's modulus": {"bar": "missed, with an error in a change of 20%, against a bar of 13% and 44% for predicting no change", "least_change_taken_as_resolved": "22%"}, "refractive index": {"bar": "missed, with an error in a change of 11%, against a bar of 3.5% and 22% for predicting no change", "least_change_taken_as_resolved": "13%"}, "mean bond length": {"bar": "missed, with an error in a change of 2.7% among films, against a bar of 2% and 22% for predicting no change", "least_change_taken_as_resolved": "4%"}, "mean coordination number": {"bar": "missed, with an error in a change of 13% (15% among films), against a bar of 10% and 69% for predicting no change", "least_change_taken_as_resolved": "17%"}}, "failed": {"Tauc gap, between like materials": "an error in a change of 29%, against a bar of 9% and 24% for predicting no change"}}, "atoms_in_the_cell": {"Ge": 17, "Se": 83}, "density_g_per_cm3": 4.188, "youngs_modulus_gpa": 11.502, "mean_coordination": 2.34, "mean_bond_length_angstrom": 2.372, "formation_energy_ev_per_atom": -0.069, "static_dielectric_constant": 7.602, "refractive_index": 2.485, "tauc_gap_ev": 1.734, "bulk_modulus_gpa": 10.289, "shear_modulus_gpa": 4.378, "electronic_dielectric_constant": 6.151, "hse06_gap_between_levels_at_gamma_ev": 2.023, "failures": [], "structure_from_the_learned_potential": {"cubic_cell_side_angstrom": 14.547, "positions_angstrom": {"Ge": [[1.005, 0.694, 11.609], [3.18, 2.654, 10.811], [5.553, 11.822, 12.56], [0.937, 7.802, 9.958], [9.038, 5.076, 12.415], [13.724, 9.06, 6.494], [10.14, 14.258, 10.713], [0.338, 6.19, 12.931], [14.281, 8.404, 2.908], [8.792, 11.665, 3.516], [6.901, 13.886, 2.577], [5.419, 9.26, 0.87], [7.805, 11.97, 9.588], [3.565, 1.618, 7.513], [6.431, 6.388, 7.208], [14.337, 13.893, 14.523], [5.349, 7.747, 4.024]], "Se": [[2.959, 12.706, 6.58], [5.145, 0.812, 5.935], [0.945, 12.324, 13.137], [2.401, 3.524, 6.583], [10.814, 11.793, 4.719], [4.098, 12.49, 10.794], [8.473, 9.437, 2.656], [8.534, 5.856, 8.19], [4.48, 10.611, 9.458], [2.117, 14.322, 8.107], [9.645, 4.452, 2.902], [5.144, 6.91, 0.551], [9.145, 3.392, 14.113], [14.373, 1.9, 4.485], [0.125, 2.991, 6.48], [11.401, 8.487, 6.632], [12.61, 6.783, 3.47], [11.497, 9.737, 1.166], [10.786, 14.168, 4.558], [4.978, 13.166, 1.386], [6.595, 7.259, 10.776], [6.133, 11.46, 8.009], [3.257, 0.823, 12.325], [7.591, 10.904, 11.718], [9.369, 14.151, 12.956], [14.365, 5.84, 10.655], [11.919, 3.079, 11.583], [12.147, 13.366, 0.728], [3.429, 14.19, 4.821], [11.518, 3.046, 3.513], [12.983, 5.994, 14.34], [6.798, 4.624, 11.814], [10.873, 0.33, 6.711], [7.078, 1.762, 2.542], [4.95, 6.814, 9.073], [10.741, 4.925, 10.749], [7.984, 3.495, 6.121], [11.025, 8.28, 4.326], [7.22, 2.501, 13.097], [11.064, 8.138, 12.396], [0.06, 6.88, 6.857], [6.97, 12.711, 4.648], [4.932, 2.505, 9.235], [14.095, 4.596, 1.368], [9.829, 11.196, 8.636], [3.438, 4.788, 11.814], [1.657, 7.354, 1.968], [14.134, 14.107, 5.175], [2.641, 8.413, 11.454], [6.688, 8.359, 5.872], [9.358, 5.122, 5.093], [5.911, 13.787, 13.871], [3.523, 2.341, 2.764], [0.012, 10.092, 4.563], [4.637, 9.781, 3.033], [11.322, 12.249, 10.116], [13.249, 14.318, 7.225], [1.815, 1.835, 1.345], [4.134, 10.293, 13.745], [7.629, 10.025, 0.561], [5.367, 2.339, 1.117], [12.595, 2.773, 1.488], [10.964, 0.625, 14.28], [1.236, 14.089, 1.856], [13.666, 9.374, 9.919], [8.013, 14.337, 9.658], [11.746, 1.352, 10.014], [13.876, 9.843, 1.045], [2.336, 5.669, 3.43], [8.432, 7.871, 9.418], [14.181, 1.429, 13.382], [11.039, 10.196, 13.482], [8.944, 13.124, 1.676], [5.842, 4.511, 5.858], [8.99, 7.284, 13.261], [1.024, 8.475, 13.193], [14.355, 10.67, 8.102], [0.193, 13.073, 11.047], [6.428, 6.325, 2.428], [0.993, 2.3, 9.882], [3.488, 6.766, 5.147], [2.039, 7.585, 7.897], [1.96, 4.549, 13.633]]}}, "structure_relaxed_by_dft": {"cubic_cell_side_angstrom": 14.563, "positions_angstrom": {"Ge": [[1.044, 0.686, 11.754], [3.198, 2.675, 10.901], [5.684, 11.976, 12.651], [1.097, 7.881, 10.03], [9.105, 4.877, 12.191], [13.847, 9.029, 6.569], [10.248, 14.228, 10.805], [0.307, 6.215, 12.926], [13.95, 8.495, 2.823], [8.842, 11.381, 3.463], [6.883, 13.612, 2.71], [5.473, 9.176, 0.85], [7.936, 12.009, 9.612], [3.559, 1.603, 7.586], [6.277, 6.616, 7.349], [14.429, 13.982, 0.188], [5.079, 7.775, 4.051]], "Se": [[3.073, 12.733, 6.502], [5.196, 0.934, 5.995], [1.163, 12.449, 13.414], [2.351, 3.505, 6.718], [11.008, 11.705, 4.365], [4.199, 12.656, 10.901], [8.455, 9.06, 2.839], [8.516, 6.37, 8.154], [4.584, 10.744, 9.575], [2.145, 14.279, 8.066], [9.289, 4.476, 2.752], [4.825, 6.89, 0.628], [8.986, 3.16, 13.841], [14.317, 2.032, 4.48], [0.066, 2.978, 6.538], [11.601, 8.258, 6.866], [12.216, 6.964, 3.373], [11.298, 9.761, 0.502], [10.741, 14.097, 4.366], [4.881, 13.269, 1.46], [6.634, 7.374, 10.941], [6.175, 11.61, 8.081], [3.302, 0.864, 12.444], [7.713, 11.017, 11.781], [9.528, 13.923, 13.053], [14.506, 5.884, 10.617], [12.096, 3.053, 11.629], [12.247, 13.382, 0.924], [3.575, 14.258, 4.802], [11.134, 3.04, 3.309], [12.847, 6.074, 14.178], [6.886, 4.538, 11.451], [10.771, 0.065, 6.573], [7.294, 1.406, 2.986], [4.897, 6.934, 9.335], [10.81, 4.646, 10.509], [7.916, 3.837, 6.157], [10.913, 8.499, 4.637], [7.438, 2.258, 12.267], [11.372, 7.615, 11.953], [0.215, 6.886, 7.002], [7.105, 12.412, 4.753], [4.937, 2.527, 9.308], [13.852, 4.832, 1.428], [9.943, 11.162, 8.653], [3.446, 4.792, 11.954], [1.341, 7.489, 1.862], [14.146, 14.208, 5.038], [2.715, 8.475, 11.632], [6.218, 8.574, 5.985], [9.142, 5.406, 4.88], [5.981, 13.915, 14.059], [3.743, 2.632, 2.746], [14.464, 10.058, 4.548], [4.686, 9.852, 2.967], [11.506, 12.35, 9.966], [13.186, 14.216, 7.071], [2.077, 1.893, 1.358], [4.304, 10.359, 13.742], [7.829, 9.35, 0.614], [5.785, 2.355, 1.512], [12.391, 2.955, 1.384], [10.992, 0.521, 14.443], [1.261, 14.271, 2.104], [13.926, 9.549, 9.995], [8.154, 14.37, 9.693], [11.985, 1.183, 10.206], [13.542, 10.137, 1.103], [2.001, 5.814, 3.364], [8.266, 8.294, 9.508], [14.278, 1.471, 13.573], [11.333, 9.861, 12.746], [8.686, 12.674, 1.503], [5.723, 4.695, 6.019], [9.37, 7.039, 13.123], [0.967, 8.519, 13.23], [0.006, 10.714, 8.077], [0.295, 13.034, 11.318], [6.036, 6.188, 2.524], [1.019, 2.249, 9.965], [3.074, 6.996, 5.061], [2.228, 7.639, 7.976], [1.914, 4.613, 13.734]]}}, "run_times": ["melt and quench on a learned NEP in LAMMPS, and an anneal on PET-MAD-S 1.6, 6 runs (100 atoms): 714 to 1,225 s each on 4 vCPUs (AMD EPYC, Intel Xeon).", "r²SCAN+rVV10 relaxation in VASP, 6 runs (100 atoms): 388 to 1,290 s each on 16 vCPUs (AMD EPYC, Intel Xeon).", "r²SCAN response to a field in VASP, 4 runs (100 atoms): 1,010 to 2,191 s each on 16 vCPUs (AMD EPYC, Intel Xeon).", "r²SCAN+rVV10 force constants in VASP, 4 runs (100 atoms): 502 to 687 s each on 16 vCPUs (AMD EPYC, Intel Xeon).", "r²SCAN+rVV10 elastic constants in VASP, 6 runs (100 atoms): 728 to 1,919 s each on 16 vCPUs (AMD EPYC, Intel Xeon).", "HSE06 levels in VASP, 4 runs (100 atoms): 165 to 263 s each on 16 vCPUs (AMD EPYC, Intel Xeon).", "r²SCAN optical spectrum in VASP, 4 runs (100 atoms): 446 to 645 s each on 16 vCPUs (AMD EPYC, Intel Xeon)."]}